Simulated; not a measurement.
{"formula": "PbHgO3", "space_group": "R-3", "property": "relaxed structure and formation energy", "method": {"name": "r²SCAN", "program": "dft", "known_error": "On oxides and halides in our tests, it missed measured formation enthalpies by 0.07 eV per atom and volumes by 1% on average. Its competing phases and elements may have used any of our builds. Put on one zero, their energies agreed within 0.13 meV per atom in nine of ten, but about one magnetic run in fifty ended in another state."}, "notes": ["A learned potential took the relaxation's first steps, and DFT finished it. No distortion of lower symmetry was looked for, except any that an order of spins or orbitals brings, so the crystal may be unstable against one.", "The values with spin–orbit coupling rest on a further run, with no atom moved. All the others leave it out. In our tests on four compounds of Pb, formation energies lay 0.12 eV per atom below measured enthalpies on average without the coupling, and 0.03 below with it.", "The hull is built from a list of measured and predicted phases of these elements, in the same method. Most of those were relaxed by a learned potential and then loosely by DFT, which in a few left the potential's cell as it was.", "Without spin–orbit coupling, which lowers free atoms of Tl, Pb, Bi and Po, the cohesive energy is too high.", "The formation energy is relative to fcc Pb, solid Hg and O₂ molecules.", "Our list of phases has no other structure of this formula, so none was compared."], "caution": "Some of these results are doubtful; see the notes after them.", "values": {"formation_energy_eV_per_atom": -0.703, "energy_above_hull_meV_per_atom": 37, "cohesive_energy_eV_per_atom": 3.06, "band_gap_eV": 0.0, "states_at_fermi_level_per_eV_per_atom": null, "unenhanced_sommerfeld_coefficient_mJ_per_K2_per_mol_of_atoms": null, "density_g_per_cm3": 10.43, "volume_Å3_per_atom": 14.51, "magnetic_order": "none", "formation_energy_with_spin_orbit_eV_per_atom": -0.648, "band_gap_with_spin_orbit_eV": 0.0, "states_at_fermi_level_with_spin_orbit_per_eV_per_atom": null, "dimensions_of_bonding": 3, "is_polar": false, "nearest_neighbours_Å": {"Pb–O": 2.16, "Hg–O": 2.26}, "neighbours": {"Pb": "6 O (3 at 2.16 and 3 at 2.24 Å) [PbO₆ octahedron, angles 80 to 102°]", "Hg": "6 O (3 at 2.26 and 3 at 2.60 Å)", "O": "2 Pb at 2.16 and 2.24 Å and 2 Hg at 2.26 and 2.60 Å"}, "shortest_distances_of_other_pairs_Å": {"Pb–Pb": 3.37, "Pb–Hg": 3.4, "Hg–Hg": 3.58}, "lowest_mixture_of_other_formulas": [{"formula": "PbO2", "space_group": "P4_2/mnm", "share_of_atoms": 0.6, "formation_energy_eV_per_atom": -0.964, "structure_is_from": "the Materials Project"}, {"formula": "HgO", "space_group": "Pnma", "share_of_atoms": 0.4, "formation_energy_eV_per_atom": -0.403, "structure_is_from": "the Materials Project"}], "energy_above_that_mixture_meV_per_atom": 37}, "structure": {"cell": {"a": 5.782, "c": 15.04}, "sites": [["Pb", "6c", 0, 0, 0.1507], ["Hg", "6c", 0, 0, 0.3766], ["O", "18f", 0.0245, 0.3853, 0.4201]], "relaxed_in": "r²SCAN", "before_relaxation": {"source": "a calculated one, made by putting other elements into a structure from the Materials Project or the Crystallography Open Database and relaxing it with the learned potential PET-OMat", "space_group": "R-3", "cell": {"a": 5.849, "c": 15.447}, "sites": [["Pb", "6c", 0, 0, 0.1513], ["Hg", "6c", 0, 0, 0.3735], ["O", "18f", 0.0252, 0.385, 0.4205]]}}, "notes_on_the_results": {"notes": ["Through its 6 O, Pb shares a face with 1 Hg, edges with 3 Pb, and corners with 9 Hg. Through its 6 O, Hg shares a face with 1 Pb, edges with 3 Hg, and corners with 9 Pb.", "The strongest bonds, judged by their lengths, form layers, but the longer bonds between those, of which the shortest is Hg–O at 2.60 Å, add up to enough for the network to count as three-dimensional. They wouldn't if all were about 0.1 Å longer, so calling it three-dimensional says little about how firmly the layers hold.", "The relaxed crystal is itself among the listed phases, one from OQMD.", "No lower state came from starting with parallel spins.", "It has no gap, as the valence and conduction bands overlap, by at least 0.04 eV.", "With spin–orbit coupling it has no gap, as the valence and conduction bands touch. Without it there is none, as they overlap by at least 0.04 eV.", "Its bands, in r²SCAN, touch or overlap only slightly, and that functional can close a real gap.", "No value is given for the states at the Fermi level or the Sommerfeld coefficient, since the states vary too steeply with energy there for an average to describe them."]}, "run_times": {"relaxation_and_ground_state": ["r²SCAN single point, 4 runs (10 atoms): from 7 s (5×5×5 k-mesh, light settings) to 11 s (5×5×5 k-mesh, spin-polarised, light settings) on 4 vCPUs (Intel Xeon), summing to 38 s.", "r²SCAN relaxation, 2 runs (10 atoms): 6 s (320 k-points, 8 steps) and 6 s (9×9×9 k-mesh, 2 steps) on 16 vCPUs (AMD EPYC).", "r²SCAN single point with band energies, 2 runs (10 atoms, 7×7×7 k-mesh): 5 s (bands at 294 k-points) and 10 s (bands at 981 k-points) on 16 vCPUs (AMD EPYC).", "r²SCAN single point with band energies, 2 runs (10 atoms, 7×7×7 k-mesh): 12 s (bands at 15 k-points) and 15 s (bands at 30 k-points) on 4 vCPUs (Intel Xeon).", "r²SCAN single point with density of states (10 atoms, 5×5×5 k-mesh, 10×10×10 k-mesh for the density of states): 4 s on 16 vCPUs (AMD EPYC).", "r²SCAN+SOC single point with density of states (10 atoms, 5×5×5 k-mesh, 10×10×10 k-mesh for the density of states): 39 s on 16 vCPUs (AMD EPYC).", "r²SCAN+SOC single point with band energies (10 atoms, 5×5×5 k-mesh, bands at 11 k-points): 11 s on 16 vCPUs (Intel Xeon).", "Together these used 26 vCPU-minutes."]}}